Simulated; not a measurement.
{"formula": "La2NiGeO6", "space_group": "C2/m", "property": "band gap", "method": {"name": "HSE06, without phonons or spin–orbit coupling", "program": "dft", "known_error": "In our tests on 44 magnetic insulators of 3d metals, HSE06 missed the measured gap, mostly an edge of absorption, by 0.7 eV on average, and was usually too wide."}, "notes": ["Whether the gap is direct is judged in the zone of the magnetic cell, which is twice as large as the crystal's primitive cell and folds its bands.", "Excitations within a partly filled d shell can absorb light far below this gap.", "The remaining notes are on the crystal's structure and ground state.", "r²SCAN+U can choose the wrong magnetic order, or give one to a crystal that really has none."], "structure": {"cell": {"a": 9.505, "b": 5.469, "c": 5.549, "beta": 125.39}, "sites": [["La", "4i", 0.2498, 0, 0.7443], ["Ni", "2a", 0, 0, 0], ["Ge", "2d", 0, 0.5, 0.5], ["O", "4i", 0.2611, 0, 0.1871], ["O", "8j", 0.0405, 0.2583, 0.3028]], "relaxed_in": "r²SCAN+U (U = 2.4 eV on Ni)", "starting_structure": "a calculated one from the Alexandria database"}, "values": {"band_gap_eV": 4.8, "gap_type": "indirect, but nearly direct", "least_direct_gap_eV": 4.83, "sizes_of_the_largest_moments_within_atomic_spheres_μB": {"Ni": 1.71}}, "ground_state": {"method": "r²SCAN+U", "program": "dft", "energy_above_hull_meV_per_atom": 0, "band_gap_eV": 3.67, "magnetic_order": "antiferromagnetic"}, "run_times": {"this_property": ["HSE06 single point with band energies (20 atoms, 24 k-points, bands at 5 k-points, spin-polarised): 40 s on 16 vCPUs (AMD EPYC)."]}}